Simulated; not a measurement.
{"formula": "LaMg4Ru", "space_group": "Pmma", "property": "Bader charges", "method": {"name": "r²SCAN, with Bader's analysis of the density", "program": "our DFT code", "known_error": "In our tests on over 100 crystals, our DFT code's and VASP's mean charges of an element differed by 0.01 e in the median, and by about 0.3 e at most, in perchlorates, where our DFT code's match a calculation with all the electrons."}, "notes": ["Sites are numbered by element in the order of the structure's list, and are given only where an element's atoms differ by 0.05 e or more.", "A Bader charge is not an oxidation state: in a salt it's usually smaller, and in an alloy it also counts how the atoms share the space.", "Our own script averages the atoms' charges, and gives any maximum of the density on a bond between two like atoms of a non-metal or metalloid to those atoms.", "Electrons between the atoms, as in an electride, count as an atom's unless the density has a maximum there."], "values": {"mean_charges_e": {"La": 0.95, "Mg": 0.88, "Ru": -4.29}, "charges_of_unlike_sites_e": {"Mg1": 1.26, "Mg2": 0.47, "Mg3": 0.9}, "mean_basin_volumes_Å3": {"La": 28.6, "Mg": 14.1, "Ru": 53.7}, "electrons_outside_the_atoms_per_formula_unit": 0.17}, "structure": {"cell": {"a": 8.477, "b": 4.526, "c": 7.33}, "sites": [["La", "2e", 0.25, 0, 0.4353], ["Mg", "2a", 0, 0, 0], ["Mg", "2f", 0.25, 0.5, 0.0355], ["Mg", "4j", 0.0588, 0.5, 0.7072], ["Ru", "2e", 0.25, 0, 0.7601]], "relaxed_in": "r²SCAN", "starting_structure": "a calculated one from the Alexandria database"}, "ground_state": {"method": "r²SCAN", "program": "our DFT code", "energy_above_hull_meV_per_atom": 2, "magnetic_order": "none"}, "notes_on_the_results": {"notes": ["The density has maxima away from the nuclei, whose 0.17 electrons per formula unit belong to no atom."]}, "run_times": {"this_property": ["Our DFT code, r²SCAN single point with Bader charges (12 atoms, 320 k-points): 19 s on 16 vCPUs (AMD EPYC)."]}}